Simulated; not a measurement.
{"formula": "Cs5Np2F12", "space_group": "P-1", "property": "Bader charges", "method": {"name": "r²SCAN+U (U = 1 eV on Np), with Bader's analysis of the density", "program": "our DFT code", "known_error": "In our tests on over 100 crystals, our DFT code's and VASP's mean charges of an element differed by 0.01 e in the median, and by about 0.3 e at most, in perchlorates, where our DFT code's match a calculation with all the electrons."}, "notes": ["A Bader charge is not an oxidation state: in a salt it's usually smaller, and in an alloy it also counts how the atoms share the space.", "Our own script averages the atoms' charges, and gives any maximum of the density on a bond between two like atoms of a non-metal or metalloid to those atoms.", "Electrons between the atoms, as in an electride, count as an atom's unless the density has a maximum there.", "The values leave out spin–orbit coupling.", "The remaining notes are on the crystal's structure and ground state.", "The ground state's moments on neptunium are the spins alone, without the orbital moments that spin–orbit coupling brings. The real moments on neptunium, and their order, may be quite different, or they may vanish.", "An order of f orbitals can distort a crystal far more here than it really does.", "r²SCAN+U can choose the wrong magnetic order, or give one to a crystal that really has none."], "caution": "The crystal's structure or ground state is in some doubt; see the notes after the results.", "structure": {"cell": {"a": 7.892, "b": 8.186, "c": 8.192, "alpha": 119.64, "beta": 108.49, "gamma": 94.22}, "sites": [["Cs", "1a", 0, 0, 0], ["Cs", "2i", 0.0384, 0.6277, 0.3051], ["Cs", "2i", 0.446, 0.2419, 0.4846], ["Np", "2i", 0.4963, 0.7507, 0.0019], ["F", "2i", 0.2722, 0.7508, 0.1275], ["F", "2i", 0.2933, 0.6192, 0.6667], ["F", "2i", 0.2966, 0.3619, 0.1507], ["F", "2i", 0.3152, 0.0187, 0.6624], ["F", "2i", 0.3545, 0.4065, 0.8377], ["F", "2i", 0.3609, 0.0114, 0.0379]], "relaxed_in": "r²SCAN+U (U = 1 eV on Np)", "starting_structure": "a calculated one from the Alexandria database"}, "values": {"mean_charges_e": {"Cs": 0.92, "Np": 2.62, "F": -0.82}, "mean_basin_volumes_Å3": {"Cs": 35.1, "Np": 16.6, "F": 16.0}}, "ground_state": {"method": "r²SCAN+U", "program": "our DFT code", "energy_above_hull_meV_per_atom": 22, "magnetic_order": "ferromagnetic", "kind_of_order_is_decided_in_this_method": false}, "notes_on_the_results": {"notes": ["The basins leave out 4% of the cell, where the density is under 0.001 electrons per bohr³.", "The remaining notes are on the crystal's structure and ground state.", "The crystal's relaxation moved far from the starting structure.", "The crystal's relaxation began in space group C2/m with 19 atoms in the primitive cell, and didn't keep that symmetry.", "The magnetic order is undecided, since the lowest states are too close to rank with confidence.", "The crystal comes out as a metal with its U, which suits insulators: a U favours moments, and an order of charges or orbitals that would open a gap can be missed."]}, "run_times": {"this_property": ["Our DFT code, r²SCAN+U single point with Bader charges (19 atoms, 216 k-points, spin-polarised): 4.4 min on 16 vCPUs (Intel Xeon)."]}}